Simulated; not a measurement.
{"formula": "ScMg2Pd2Zn2", "space_group": "C2/m", "property": "Bader charges", "method": {"name": "r²SCAN, with Bader's analysis of the density", "program": "our DFT code", "known_error": "In our tests on over 100 crystals, our DFT code's and VASP's mean charges of an element differed by 0.01 e in the median, and by about 0.3 e at most, in perchlorates, where our DFT code's match a calculation with all the electrons."}, "notes": ["A Bader charge is not an oxidation state: in a salt it's usually smaller, and in an alloy it also counts how the atoms share the space.", "Our own script averages the atoms' charges, and gives any maximum of the density on a bond between two like atoms of a non-metal or metalloid to those atoms.", "Electrons between the atoms, as in an electride, count as an atom's unless the density has a maximum there."], "values": {"mean_charges_e": {"Sc": 1.59, "Mg": 1.55, "Pd": -1.7, "Zn": -0.64}, "mean_basin_volumes_Å3": {"Sc": 10.9, "Mg": 6.1, "Pd": 26.0, "Zn": 20.7}}, "structure": {"cell": {"a": 7.802, "b": 4.511, "c": 7.121, "beta": 111.67}, "sites": [["Sc", "2a", 0, 0, 0], ["Mg", "4i", 0.4255, 0, 0.2745], ["Pd", "4i", 0.2843, 0, 0.8559], ["Zn", "4i", 0.1537, 0, 0.4614]], "relaxed_in": "r²SCAN", "starting_structure": "a calculated one from the Alexandria database"}, "ground_state": {"method": "r²SCAN", "program": "our DFT code", "energy_above_hull_meV_per_atom": 70, "magnetic_order": "none"}, "notes_on_the_results": {"notes": ["The remaining notes are on the crystal's structure and ground state.", "The crystal's structure is within 0.1 Å of space group R-3m."]}, "run_times": {"this_property": ["Our DFT code, r²SCAN single point with Bader charges (7 atoms, 726 k-points): 33 s on 4 vCPUs (AMD EPYC)."]}}